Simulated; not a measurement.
{"formula": "CsAgSnF6", "space_group": "P312", "property": "effective masses", "method": {"name": "r²SCAN without spin–orbit coupling or phonons, as the bare bands' conductivity masses, averaged over each edge's carriers at 300 K", "program": "The DFT code and BoltzTraP2 26.3.1", "known_error": "We have no test on bands as narrow as its holes', whose masses depend strongly on the functional, and whose real carriers often hop as small polarons, while in our tests the electrons' masses of 12 semiconductors were 8% off HSE06's."}, "notes": ["A carrier's mass is the harmonic mean over directions.", "The distance to the next band is the least at one k-point, among the states within 0.1 eV of the edge.", "A density-of-states mass gives the effective density of states at 300 K, and can lie under the conductivity mass where a band isn't parabolic.", "Spin–orbit coupling on its heavy atoms can change the masses markedly.", "Values are capped at 50 mₑ. A heavier mass is only rough, and the interpolation's noise can make it far too light.", "Coordinates of k are in the reciprocal axes of the conventional cell.", "The remaining notes are on the crystal's structure and ground state.", "r²SCAN puts Cu's and Ag's filled d levels too high, so such a compound's gap is typically 1 to 2 eV too narrow, and can close.", "With spin–orbit coupling a gap in r²SCAN is usually too narrow, so it needn't be nearer the real one than the gap without."], "structure": {"cell": {"a": 6.066, "c": 6.115}, "sites": [["Cs", "1a", 0, 0, 0], ["Ag", "1d", "1/3", "2/3", 0.5], ["Sn", "1f", "2/3", "1/3", 0.5], ["F", "6l", 0.4059, 0.0588, 0.6846]], "relaxed_in": "r²SCAN", "starting_structure": "a calculated one from the Alexandria database"}, "values": {"electron_mass_mₑ": 0.67, "electron_masses_by_direction_mₑ": {"in the ab plane": 0.62, "along c": 0.81}, "electron_density_of_states_mass_mₑ": 0.67, "effective_density_of_conduction_states_at_300_K_per_cm3": 1.4e+19, "conduction_bottom_at": "Γ", "distance_to_the_next_conduction_band_eV": 3.36, "hole_mass_mₑ": "over 50", "hole_masses_by_direction_mₑ": {"in the ab plane": "over 50", "along c": "over 50"}, "hole_density_of_states_mass_mₑ": 43, "effective_density_of_valence_states_at_300_K_per_cm3": 7e+21, "valence_top_at": "near k = (0, 0, 0.28)", "distance_to_the_next_valence_band_eV": 0.0}, "ground_state": {"method": "r²SCAN", "program": "dft", "energy_above_hull_meV_per_atom": 22, "magnetic_order": "none"}, "notes_on_the_results": {"notes": ["The valence band comes within 0.02 eV of its top at Γ too.", "Holes, whose edge lies at a point near k = (0, 0, 0.28): 56 mₑ in the ab plane and 1700 along c, with a harmonic mean of 83. Their band comes within 0.02 eV of that edge at Γ, where the gap counts as direct. Their density-of-states mass, with all bands and valleys, is 42.5 mₑ. At the edge's own wavevector, the next band lies 0.01 eV lower. Among the states within 0.1 eV of the edge, that vertical distance falls to zero."]}, "run_times": {"this_property": ["r²SCAN single point with band energies, 4 runs (9 atoms, 4×4×4 k-mesh): from 11 s (bands at 1 k-point) to 22 s (bands at 53 k-points) on 4 vCPUs (Intel Xeon), summing to 65 s.", "r²SCAN single point with band energies, 2 runs (9 atoms, 4×4×4 k-mesh, bands at 320 k-points): 17 to 25 s each on 16 vCPUs.", "BoltzTraP2, band interpolation and Boltzmann transport (9 atoms, 3 bands, 110 irreducible k-points): 5 s on 4 vCPUs (AMD EPYC).", "Together these used 16 vCPU-minutes."]}}